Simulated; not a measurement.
{"formula": "UFeGeN", "space_group": "P4/nmm", "property": "magnetic ground state among collinear orders", "method": {"name": "r²SCAN", "program": "dft", "known_error": "On compounds of Ce, Yb and the actinides in our tests, it told rightly whether a magnet has a net moment or is an antiferromagnet in 29 of 41, and gave moments to 30 of 43 that have no magnetic order. Its competing phases and elements may have used any of our builds. Put on one zero, their energies agreed within 0.13 meV per atom in nine of ten, but about one magnetic run in fifty ended in another state."}, "notes": ["The moments are spins alone, and a site's is that within a sphere whose radius is about 0.4 of its atom's shortest bond.", "The values with spin–orbit coupling rest on a further run, with no atom moved and the spins started along c. All the others leave it out. A small change in an actinide's spin doesn't show that the coupling matters little.", "The polarisation is averaged over about 0.1 eV.", "Moments that are too large can reverse the polarisation's sign, as they do in iron.", "A partly filled 5f shell has several states in r²SCAN, and a calculation can end in one that is up to 0.1 eV per atom above the lowest, with another gap and another ranking of the magnetic orders. In our tests, r²SCAN's volumes for metals with moments on uranium ran from 4% too small to 7% too large. In our tests against measurement, r²SCAN bound U₂N₃ too strongly, by 0.12 to 0.15 eV per atom, though it had UN's formation energy right.", "The moments on uranium are the spins alone, without the orbital moment, which opposes the spin and is usually as large or larger. The real moments on uranium, and their order, may be quite different, and in many such metals they vanish.", "In our tests r²SCAN made most magnetic metals' net moments too large, a few by over half. A weak moment can be several times too large, and even a large one may not be real.", "DFT can miss strong correlation in the 5f bands of uranium, so the real states at the Fermi level may be quite different."], "caution": "Some of these results are doubtful; see the notes after them.", "values": {"magnetic_order": "ferromagnetic", "kind_of_order_is_decided_in_this_method": true, "net_moment_μB_per_formula_unit": 3.97, "magnetisation_T": 0.74, "site_moments_μB": {"U": 1.2, "Fe": 2.75, "Ge": -0.12, "N": -0.12}, "spin_polarisation_at_fermi_level_percent": 17, "with_spin_orbit": {"sizes_of_spin_moments_μB": {"U": 1.02, "Fe": 2.73}, "net_spin_moment_μB_per_formula_unit": 3.74}, "without_it_on_the_same_k_points": {"sizes_of_spin_moments_μB": {"U": 1.2, "Fe": 2.74}, "net_spin_moment_μB_per_formula_unit": 3.94}, "list_of_orders": [{"order": "parallel spins", "energy_meV_per_magnetic_atom": 0}, {"order": "spins opposed in none of the Fe–Fe pairs at 2.71 Å, all of the U–U pairs at 3.58 Å, none of the Fe–U pairs at 3.64 Å and all at 5.76 Å", "energy_meV_per_magnetic_atom": 8.5}, {"order": "Fe opposed to U (spins opposed in none of the Fe–Fe pairs at 2.71 Å, none of the U–U pairs at 3.58 Å, all of the Fe–U pairs at 3.64 Å and all at 5.76 Å)", "energy_meV_per_magnetic_atom": 57}, {"order": "spins opposed in all of the Fe–Fe pairs at 2.71 Å, none of the U–U pairs at 3.58 Å, half of the Fe–U pairs at 3.64 Å and half at 5.76 Å", "energy_meV_per_magnetic_atom": 104}]}, "structure": {"origin_choice": 2, "cell": {"a": 3.834, "c": 8.519}, "sites": [["U", "2c", 0.25, 0.25, 0.3627], ["Fe", "2a", 0.75, 0.25, 0], ["Ge", "2c", 0.25, 0.25, 0.8204], ["N", "2b", 0.75, 0.25, 0.5]], "relaxed_in": "r²SCAN", "starting_structure": "a calculated one from the Alexandria database"}, "ground_state": {"method": "r²SCAN", "program": "dft", "energy_above_hull_meV_per_atom": 14}, "notes_on_the_results": {"notes": ["By their coarse meshes of k-points, the list's energies can be several meV off.", "This is the lowest state found from 13 collinear starts. The list's distances and energies, per U or Fe atom, are from rougher runs with fewer k-points, on the structure relaxed from parallel spins. With the two compared states relaxed and with the full k-points, the best other state lies 10.6 meV per U or Fe atom higher. The list leaves out further states, from +61 up."]}}